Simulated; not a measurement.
{"formula": "Y3RhPt2Zn2In", "space_group": "Amm2", "property": "orbital make-up of the electronic states", "method": {"name": "r²SCAN, with Löwdin's projections of the states", "program": "our DFT code", "known_error": "In our tests on 61 crystals, our DFT code and VASP agreed within 0.05 eV on a centre and 1 point on a share nine times in ten, but another choice of orbitals often changes a share by 10 to 60% of itself, and typically moves a centre by 0.1 eV, or by 0.3 for an early metal's d and 0.7 for a metal's p."}, "notes": ["Our DFT code projects the states on free atoms' orbitals, made orthogonal by Löwdin's method, and our own script averages over energy, so counts and shares are approximate.", "A shell's centre is the mean energy of the middle 80% of its filled states, over all its element's atoms, and its marks are the means around their 10% and 90% points. Its count includes its share of the bonds, so a formally empty shell has one too.", "In our tests against measurement (in arXiv:1505.05245 and arXiv:2007.11150), r²SCAN put the d states of Zn and Cd 1.6 to 3.2 eV too high.", "Energies are from the Fermi level, and states are counted down to −12 eV, or −17 for Y 4d, Zn 3d, In 5s and In 5p. A shell may have gaps between its marks, so its centre is a mean and needn't be a level. Weight in a distant band can pull a mark far out, and the centre too.", "Densities of states are of both spins, and are converged to about 5%, except beside narrow peaks and in dips. Those at the Fermi level are averaged over about 0.1 eV, so beside a steep edge they take in its tail.", "The rest of the states lies in shells that aren't named, such as most elements' outer s, or in no orbital, as between the atoms. Most metals' empty p shells aren't projected on, so their neighbours' counts and shares take in part of that weight.", "The d shell of Y is wide enough to take in part of the neighbours' states, so its weight in the filled states and at the Fermi level can be too high.", "These states are calculated without spin–orbit coupling, which would split In 5p and Pt 5d."], "structure": {"cell": {"a": 3.84, "b": 12.785, "c": 7.354}, "sites": [["Y", "2a", 0, 0, 0], ["Y", "4d", 0, 0.2078, 0.405], ["Rh", "2a", 0, 0, 0.6248], ["Pt", "4e", 0.5, 0.1666, 0.1064], ["Zn", "4e", 0.5, 0.1268, 0.7291], ["In", "2b", 0.5, 0, 0.3664]], "relaxed_in": "r²SCAN", "starting_structure": "a calculated one from the Open Quantum Materials Database"}, "values": {"filled_shells": {"Y 4d": {"electrons_per_atom": 2.1, "centre_eV": -2.7, "lower_mark_eV": -5.5, "upper_mark_eV": -0.3}, "Rh 4d": {"electrons_per_atom": 8.6, "centre_eV": -2.29, "lower_mark_eV": -3.8, "upper_mark_eV": -1.2}, "Pt 5d": {"electrons_per_atom": 9.1, "centre_eV": -3.55, "lower_mark_eV": -4.5, "upper_mark_eV": -2.5}, "Zn 3d": {"electrons_per_atom": 10.0, "centre_eV": -7.19, "lower_mark_eV": -7.3, "upper_mark_eV": -7.0}, "In 5s": {"electrons_per_atom": 1.2, "centre_eV": -6.09, "lower_mark_eV": -7.9, "upper_mark_eV": -1.7}, "In 5p": {"electrons_per_atom": 2.3, "centre_eV": -2.9, "lower_mark_eV": -5.8, "upper_mark_eV": -0.3}}, "states_at_the_fermi_level_per_eV_per_atom": 0.73, "mean_states_per_eV_per_atom_in_ranges_from_the_fermi_level": {"−1.5 to 0 eV": 0.46, "−0.3 to 0 eV": 0.62, "0 to 0.3 eV": 0.7, "0 to 1.5 eV": 0.53}, "shares_at_the_fermi_level_percent": {"Y 4d": 45, "In 5p": 14, "Rh 4d": 9, "Pt 5d": 6, "In 5s": 1, "the rest": 25}, "states_at_the_fermi_level_per_eV_per_atom_of_its_element": {"Y 4d": 0.99, "Rh 4d": 0.57, "Pt 5d": 0.19, "Zn 3d": 0.01, "In 5s": 0.047, "In 5p": 0.92}}, "ground_state": {"method": "r²SCAN", "program": "our DFT code", "energy_above_hull_meV_per_atom": 20, "magnetic_order": "none"}, "notes_on_the_results": {"notes": ["Within 1.5 eV of the Fermi level the density of states, per eV and atom and averaged over about 0.1 eV, is highest (0.81) at the lower end of that range. Within 1.5 eV of the Fermi level it is lowest (0.28) at −1.25 eV."]}, "run_times": {"this_property": ["Our DFT code, r²SCAN single point with density of states (9 atoms, 324 k-points, 2,057-point k-mesh for the density of states): 45 s on 16 vCPUs (AMD EPYC)."]}}